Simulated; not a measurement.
{"formula": "MnPd8Te2", "space_group": "C2/m", "property": "Bader charges", "method": {"name": "r²SCAN, with Bader's analysis of the density", "program": "our DFT code", "known_error": "In our tests on over 100 crystals, our DFT code's and VASP's mean charges of an element differed by 0.01 e in the median, and by about 0.3 e at most, in perchlorates, where our DFT code's match a calculation with all the electrons."}, "notes": ["Sites are numbered by element in the order of the structure's list, and are given only where an element's atoms differ by 0.05 e or more.", "A Bader charge is not an oxidation state: in a salt it's usually smaller, and in an alloy it also counts how the atoms share the space.", "Our own script averages the atoms' charges, and gives any maximum of the density on a bond between two like atoms of a non-metal or metalloid to those atoms.", "Electrons between the atoms, as in an electride, count as an atom's unless the density has a maximum there.", "The values leave out spin–orbit coupling.", "The remaining notes are on the crystal's structure and ground state.", "r²SCAN can give a metal moments that are too large, or that the real one lacks, and can choose the wrong order."], "structure": {"cell": {"a": 15.322, "b": 4.067, "c": 6.295, "beta": 109.48}, "sites": [["Mn", "2a", 0, 0, 0], ["Pd", "4i", 0.084, 0, 0.4544], ["Pd", "4i", 0.1747, 0, 0.9396], ["Pd", "4i", 0.3645, 0, 0.7991], ["Pd", "4i", 0.4639, 0, 0.2539], ["Te", "4i", 0.3084, 0, 0.338]], "relaxed_in": "r²SCAN", "starting_structure": "a calculated one from the Alexandria database"}, "values": {"mean_charges_e": {"Mn": 0.97, "Pd": -0.2, "Te": 0.31}, "charges_of_unlike_sites_e": {"Pd1": -0.18, "Pd2": -0.17, "Pd3": -0.2, "Pd4": -0.24}, "mean_basin_volumes_Å3": {"Mn": 11.3, "Pd": 16.6, "Te": 20.4}}, "ground_state": {"method": "r²SCAN", "program": "our DFT code", "energy_above_hull_meV_per_atom": 21, "magnetic_order": "antiferromagnetic"}, "run_times": {"this_property": ["Our DFT code, r²SCAN single point with Bader charges (22 atoms, 288 k-points, spin-polarised): 96 s on 16 vCPUs (AMD EPYC)."]}}